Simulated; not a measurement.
{"series": "Al(CH3)2Cl*, on the clean faces of conductors", "what_changes": "the face", "about": "These values are gathered from the members' own records, and the series may have further members that aren't given here. A pair of members is compared in the methods that have both. The methods disagree on it if two put it in opposite orders, each by more than any stated margin, and it's otherwise too close to tell if one is within that margin. Signs are counted likewise. A percentage is null where the mean size is within the margin. Agreement between methods doesn't show that they're right.", "quantities": [{"quantity": "the energy of Al(CH3)2Cl(g) → Al(CH3)2Cl*, in eV", "methods_and_checks": ["Plane-wave PAW DFT. rev-vdW-DF2 made the structures and vibrations, from starts that learned potentials proposed, and r²SCAN+rVV10, optB88-vdW and RPBE are single points on those structures. optB88-vdW is close kin to rev-vdW-DF2, so their agreement shows little, and RPBE has no dispersion, so it binds large fragments too weakly. A star marks what is adsorbed. Each fragment is alone in its cell on a clean face, where a film that grows is crowded and rough. Energies are electronic, with no zero-point energy unless they say so. Against 9 binding energies of H, O and small molecules on Ru, Rh and Ir, derived from measurements, the mean absolute error was 0.33 eV (29% of the mean size) in rev-vdW-DF2, 0.49 (43%) in r²SCAN+rVV10, 0.33 (29%) in optB88-vdW and 0.29 (25%) in RPBE. In rev-vdW-DF2, all of them were too strong. RPBE's error is mostly that of NH₃ and two alkanes, which it binds too weakly or not at all. In rev-vdW-DF2, 7 differences between them of over 0.2 eV (0.61 on average) were 25% off, and 100% had the right sign. So rev-vdW-DF2 missed our pass mark (0.2 eV and 25%, with differences under 50% off and 85% right in sign). Trends between faces are barely tested. No measured case had a halogen, a precursor or a large ligand, or was on Mo or a compound. In all 26 whole reactions that were checked against tabulated enthalpies (of metal halides, carbonyls and RuO₄), all four methods put the way from the gaseous precursor to the film too far uphill, by a mean 1.6 to 1.9 eV a molecule (47% to 57% of the mean size). Their spread doesn't show this error, and how it's shared among the steps is unknown."], "members": [{"member": "Al₃Sc(111)", "note": "In DFT 2 of its 5 starts didn't stay whole, and the lowest of those became Al(CH3)2* + Cl*, so this minimum may be a high and short-lived one, whose energy is no guide to how strongly the face binds it.", "rev-vdW-DF2": -1.43, "r²SCAN+rVV10": -1.5, "optB88-vdW": -1.48, "RPBE": -0.59}, {"member": "Al₃Ta(110)", "rev-vdW-DF2": -1.51, "r²SCAN+rVV10": -1.69, "optB88-vdW": -1.48, "RPBE": -0.62}, {"member": "Al₃Ti(110)", "note": "In DFT 3 of its 4 starts didn't stay whole, and the lowest of those became Al(CH3)Cl* + CH3*, so this minimum may be a high and short-lived one, whose energy is no guide to how strongly the face binds it.", "rev-vdW-DF2": -1.05, "r²SCAN+rVV10": -1.09, "optB88-vdW": -1.03, "RPBE": -0.18}, {"member": "CoAl(110)", "note": "In DFT 1 of its 5 starts didn't stay whole, and the lowest of those became Al(CH3)Cl* + CH3*, so this minimum may be a high and short-lived one, whose energy is no guide to how strongly the face binds it.", "rev-vdW-DF2": -1.55, "r²SCAN+rVV10": -1.72, "optB88-vdW": -1.54, "RPBE": -0.54}, {"member": "Cu(111)", "rev-vdW-DF2": -1.03, "r²SCAN+rVV10": -1.36, "optB88-vdW": -1.09, "RPBE": 0.0}, {"member": "D0₂₃-ZrAl₃(110)", "note": "In DFT 2 of its 5 starts didn't stay whole, and the lowest of those became Al(CH3)Cl* + CH3*, so this minimum may be a high and short-lived one, whose energy is no guide to how strongly the face binds it.", "rev-vdW-DF2": -1.46, "r²SCAN+rVV10": -1.62, "optB88-vdW": -1.42, "RPBE": -0.6}, {"member": "IrAl(110)", "rev-vdW-DF2": -1.93, "r²SCAN+rVV10": -2.2, "optB88-vdW": -1.87, "RPBE": -0.87}, {"member": "Mo(110)", "note": "In DFT 3 of its 4 starts didn't stay whole, and the lowest of those became Al(CH3)2* + Cl*, so this minimum may be a high and short-lived one, whose energy is no guide to how strongly the face binds it.", "rev-vdW-DF2": -2.02, "r²SCAN+rVV10": -2.31, "optB88-vdW": -1.96, "RPBE": -0.79}, {"member": "Mo(111)", "rev-vdW-DF2": -3.28, "r²SCAN+rVV10": -3.78, "optB88-vdW": -3.14, "RPBE": -2.11}, {"member": "Mo(321)", "note": "In DFT 1 of its 5 starts didn't stay whole, and the lowest of those became Al(CH3)2* + Cl*, so this minimum may be a high and short-lived one, whose energy is no guide to how strongly the face binds it.", "rev-vdW-DF2": -2.74, "r²SCAN+rVV10": -3.13, "optB88-vdW": -2.64, "RPBE": -1.4}, {"member": "Ni(111)", "note": "It has a pose 0.14 eV lower in rev-vdW-DF2 that counts as broken, though its Al–C distance is only 2.81 Å, so its energy depends on where a bond is taken to end. In DFT 3 of its 5 starts didn't stay whole, and the lowest of those became Al(CH3)Cl* + CH3*, so this minimum may be a high and short-lived one, whose energy is no guide to how strongly the face binds it.", "rev-vdW-DF2": -1.53, "r²SCAN+rVV10": -1.85, "optB88-vdW": -1.47, "RPBE": -0.17}, {"member": "NiAl(100)", "rev-vdW-DF2": -1.97, "r²SCAN+rVV10": -2.16, "optB88-vdW": -2.01, "RPBE": -1.07}, {"member": "NiAl(110)", "rev-vdW-DF2": -1.16, "r²SCAN+rVV10": -1.28, "optB88-vdW": -1.21, "RPBE": -0.26}, {"member": "Ni₂Al₃(10-11)", "rev-vdW-DF2": -1.71, "r²SCAN+rVV10": -1.84, "optB88-vdW": -1.76, "RPBE": -0.93}, {"member": "Rh(100)", "note": "In DFT 2 of its 4 starts didn't stay whole, and the lowest of those became Al(CH3)* + CH3* + Cl*, so this minimum may be a high and short-lived one, whose energy is no guide to how strongly the face binds it.", "rev-vdW-DF2": -2.24, "r²SCAN+rVV10": -2.72, "optB88-vdW": -2.15, "RPBE": -0.81}, {"member": "Rh(111)", "note": "In DFT 5 of its 6 starts didn't stay whole, and the lowest of those became Al(CH3)Cl* + CH3*, so this minimum may be a high and short-lived one, whose energy is no guide to how strongly the face binds it.", "rev-vdW-DF2": -1.97, "r²SCAN+rVV10": -2.44, "optB88-vdW": -1.91, "RPBE": -0.66}, {"member": "Rh(211)", "note": "In DFT 3 of its 5 starts didn't stay whole, and the lowest of those became Al(CH3)* + CH3* + Cl*, so this minimum may be a high and short-lived one, whose energy is no guide to how strongly the face binds it.", "rev-vdW-DF2": -2.49, "r²SCAN+rVV10": -2.88, "optB88-vdW": -2.47, "RPBE": -1.38}, {"member": "RhAl(110)", "rev-vdW-DF2": -1.62, "r²SCAN+rVV10": -1.86, "optB88-vdW": -1.57, "RPBE": -0.56}, {"member": "Ru(0001)", "note": "In DFT 4 of its 5 starts didn't stay whole, and the lowest of those became Al(CH3)Cl* + CH3*, so this minimum may be a high and short-lived one, whose energy is no guide to how strongly the face binds it.", "rev-vdW-DF2": -1.87, "r²SCAN+rVV10": -2.35, "optB88-vdW": -1.78, "RPBE": -0.44}, {"member": "RuAl(100)", "rev-vdW-DF2": -1.77, "r²SCAN+rVV10": -1.95, "optB88-vdW": -1.79, "RPBE": -0.88}, {"member": "RuAl(110)", "note": "In DFT 1 of its 4 starts didn't stay whole, and the lowest of those became Al(CH3)* + CH3* + Cl*, so this minimum may be a high and short-lived one, whose energy is no guide to how strongly the face binds it.", "rev-vdW-DF2": -1.94, "r²SCAN+rVV10": -2.24, "optB88-vdW": -1.89, "RPBE": -0.85}, {"member": "W(110)", "note": "In DFT 2 of its 5 starts didn't stay whole, and the lowest of those became Al(CH3)2* + Cl*, so this minimum may be a high and short-lived one, whose energy is no guide to how strongly the face binds it.", "rev-vdW-DF2": -2.08, "r²SCAN+rVV10": -2.39, "optB88-vdW": -2.03, "RPBE": -0.99}, {"member": "γ-TiAl(110)", "rev-vdW-DF2": -1.3, "r²SCAN+rVV10": -1.48, "optB88-vdW": -1.29, "RPBE": -0.5}, {"member": "η₂-CuAl(001)", "rev-vdW-DF2": -1.61, "r²SCAN+rVV10": -1.83, "optB88-vdW": -1.65, "RPBE": -0.77}, {"member": "θ-CuAl₂(001)", "rev-vdW-DF2": -1.33, "r²SCAN+rVV10": -1.44, "optB88-vdW": -1.39, "RPBE": -0.57}, {"member": "θ-CuAl₂(101)", "rev-vdW-DF2": -1.25, "r²SCAN+rVV10": -1.48, "optB88-vdW": -1.3, "RPBE": -0.47}], "agreement": {"margin": 0.05, "all methods but RPBE": {"on_each_member's_sign": {"agree": 26, "disagree": 0}, "on_each_pair's_order": {"agree": 284, "disagree": 8, "too_close_to_tell": 33}}, "all methods": {"on_each_member's_sign": {"agree": 25, "disagree": 0, "too_close_to_tell": 1}, "on_each_pair's_order": {"agree": 238, "disagree": 48, "too_close_to_tell": 39}}, "r²SCAN+rVV10 against rev-vdW-DF2": {"on_each_member's_sign": {"agree": 26, "disagree": 0}, "on_each_pair's_order": {"agree": 293, "disagree": 4, "too_close_to_tell": 28}, "mean_difference": -0.26, "mean_absolute_difference_as_percent_of_the_mean_size": 14.7, "mean_absolute_difference_in_changes_between_members_as_percent_of_their_mean_size": 26.5}, "optB88-vdW against rev-vdW-DF2": {"on_each_member's_sign": {"agree": 26, "disagree": 0}, "on_each_pair's_order": {"agree": 299, "disagree": 0, "too_close_to_tell": 26}, "mean_difference": 0.02, "mean_absolute_difference_as_percent_of_the_mean_size": 3.0, "mean_absolute_difference_in_changes_between_members_as_percent_of_their_mean_size": 11.4}, "RPBE against rev-vdW-DF2": {"on_each_member's_sign": {"agree": 25, "disagree": 0, "too_close_to_tell": 1}, "on_each_pair's_order": {"agree": 253, "disagree": 33, "too_close_to_tell": 39}, "mean_difference": 1.03, "mean_absolute_difference_as_percent_of_the_mean_size": 58.5, "mean_absolute_difference_in_changes_between_members_as_percent_of_their_mean_size": 42.3}}}]}